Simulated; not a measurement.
{"formula": "Rb2SnTe3", "space_group": "P-1", "property": "effective masses", "method": {"name": "r²SCAN+rVV10 without spin–orbit coupling or phonons, as the bare bands' conductivity masses, averaged over each edge's carriers at 300 K", "program": "The DFT code and BoltzTraP2 26.3.1", "known_error": "In our tests against HSE06 with spin–orbit coupling, r²SCAN's mean masses were 8% off for the electrons of 12 semiconductors and 13% off for the holes of nine, which were mostly too light."}, "notes": ["A carrier's mass is the harmonic mean over directions.", "The distance to the next band is the least at one k-point, among the states within 0.1 eV of the edge.", "Spin–orbit coupling on its heavy atoms can change the masses markedly.", "Coordinates of k are in the reciprocal axes of the conventional cell.", "The remaining notes are on the crystal's structure and ground state.", "The gap in r²SCAN+rVV10 is typically 20 to 30% too narrow, by our tests.", "With spin–orbit coupling a gap in r²SCAN+rVV10 is usually too narrow, so it needn't be nearer the real one than the gap without."], "caution": "The crystal's structure or ground state is in some doubt; see the notes after the results.", "values": {"electron_mass_mₑ": 1.3, "electron_masses_by_direction_mₑ": {"at 18° from c": 0.97, "at 18° from [11−1]": 1.2, "at 16° from [1−10]": 2.8}, "electron_density_of_states_mass_mₑ": 2.1, "effective_density_of_conduction_states_at_300_K_per_cm3": 7.8e+19, "conduction_bottom_at": "near k = (0.28, 0.45, −0.01)", "distance_to_the_next_conduction_band_eV": 0.47, "hole_mass_mₑ": 1.3, "hole_masses_by_direction_mₑ": {"at 18° from a": 0.55, "at 20° from c": 3.9, "at 19° from b": 6.5}, "hole_density_of_states_mass_mₑ": 3.3, "effective_density_of_valence_states_at_300_K_per_cm3": 1.5e+20, "valence_top_at": "Γ", "distance_to_the_next_valence_band_eV": 0.01}, "structure": {"cell": {"a": 7.478, "b": 8.1, "c": 9.595, "alpha": 74.25, "beta": 74.85, "gamma": 67.88}, "sites": [["Rb", "2i", 0.1191, 0.2042, 0.1014], ["Rb", "2i", 0.3691, 0.5195, 0.3194], ["Sn", "2i", 0.351, 0.0615, 0.6883], ["Te", "2i", 0.1448, 0.4103, 0.7091], ["Te", "2i", 0.2675, 0.9496, 0.4616], ["Te", "2i", 0.3638, 0.7973, 0.9325]], "relaxed_in": "r²SCAN+rVV10", "starting_structure": "a calculated one from the Alexandria database"}, "ground_state": {"method": "r²SCAN+rVV10", "program": "dft", "energy_above_hull_meV_per_atom": 21, "magnetic_order": "none"}, "notes_on_the_results": {"notes": ["The remaining notes are on the crystal's structure and ground state.", "The crystal lies 21 meV per atom above another structure of this formula, one built by analogy with a form of K₂SnTe₃, in space group Cmce."]}, "run_times": {"this_property": ["r²SCAN+rVV10 single point with band energies, 6 runs (12 atoms, 3×3×3 k-mesh): from 4 s (bands at 21 k-points) to 48 s (bands at 320 k-points) on 16 vCPUs, summing to 1.9 min.", "r²SCAN+rVV10 single point with band energies (12 atoms, 3×3×3 k-mesh, bands at 2 k-points): 18 s on 4 vCPUs (Intel Xeon).", "BoltzTraP2, band interpolation and Boltzmann transport (12 atoms, 7 bands, 593 irreducible k-points): 32 s on 4 vCPUs (AMD EPYC).", "Together these used 34 vCPU-minutes."]}}